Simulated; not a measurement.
{"formula": "Ag2MgGeS4", "space_group": "I-4", "property": "point defect", "of": {"defect": "F on S's site"}, "method": {"name": "r²SCAN supercell at one k-point, searched from several starting structures in PBEsol, corrected for its size, and set against HSE06's band edges", "program": "VASP 6.6.1, with our DFT code for the band edges and the permittivity, and pydefect 0.10.1 for the correction", "known_error": "Twenty donors' levels were 0.15 eV from measured ones on average, but the seven deeper than 0.1 eV were 0.4 off and the worst 1.4; formation energies were 0.5 eV off for Schottky and Frenkel pairs, nearly all in halides, and a like calculation of neutral oxygen vacancies was 0.8 eV off."}, "notes": ["Charges from +1 to −1 were calculated, in a supercell of 48 atoms whose images lie 10.6 Å apart. There, at one mean-value k-point, away from Γ, VASP relaxed eleven defect structures with PBEsol, and then, with r²SCAN, the best at each charge that the defect held. A relaxation stops, often at its first step in the second functional, once it is predicted to gain under 4 meV more in the first or 8 meV in the second, and that gain is counted. One that runs out of steps may have up to 50 meV left. The size correction (after Kumagai and Oba) uses a static permittivity of 7.9 to 8.3 by axis.", "F₂ is taken as no richer than at 1000 K and 1 bar, and all else is at 0 K.", "The remaining notes are on the crystal's structure and ground state.", "r²SCAN puts Cu's and Ag's filled d levels too high, so such a compound's gap is typically 0.6 to 1.1 eV too narrow, and can close."], "caution": "Some of these results are doubtful; see the notes after them.", "values": {"host_band_gap_eV": 2.43, "stable_charges": [1, -1], "further_charges_may_be_stable": true, "transition_levels": [{"charges": "+1/-1", "above_valence_band_eV": 1.56, "below_conduction_band_eV": 0.86}], "formation_energy_with_fermi_level_at_valence_band_top_eV": {"+1": 0.53, "-1": 3.65}, "formation_energy_with_fermi_level_in_mid_gap_eV": 1.74, "growth_for_these_energies": {"favours_the_defect": "most", "chemical_potentials_from_elements_at_0_K_eV": {"F": -4.29, "S": -0.53}, "in_equilibrium_with": ["elemental Ag", "solid Ag₁₀Ge₃S₁₁ (structure by analogy)", "solid Ag₈GeS₆ from the Materials Project", "solid Mg₂GeS₄ from the Materials Project", "solid MgF₂ from the Materials Project"]}}, "structure": {"cell": {"a": 5.754, "c": 10.812}, "sites": [["Ag", "2a", 0, 0, 0], ["Ag", "2c", 0, 0.5, 0.25], ["Mg", "2b", 0, 0, 0.5], ["Ge", "2d", 0, 0.5, 0.75], ["S", "8g", 0.217, 0.2689, 0.6314]], "relaxed_in": "r²SCAN", "starting_structure": "a calculated one, made by putting other elements into a structure from the Materials Project or the Crystallography Open Database and relaxing it with the learned potential PET-OMat"}, "ground_state": {"method": "r²SCAN", "program": "our DFT code", "energy_above_hull_meV_per_atom": 3, "magnetic_order": "none"}, "notes_on_the_results": {"notes": ["Aligned by the mean electrostatic potential, HSE06's valence-band top lies 0.50 eV below r²SCAN's, and its conduction-band bottom 0.19 eV above r²SCAN's, whose gap is 1.73 eV with the supercell's settings. Unless it is said below, a deep level stays put while those edges move, so its depth changes by that edge's shift.", "The level (+1/−1) takes more than one electron at once, but there the charge 0 lies 0.07 eV higher with its electron self-trapped (and its self-interaction taken out), so near that a negative U isn't shown.", "At a charge of +1, it has 1 Ge at 1.92 Å and 1 Mg at 1.98 Å, where S had 1 Ge at 2.23 Å, 1 Mg at 2.44 Å and 2 Ag at 2.54 to 2.59 Å (of which 2 Ag are now 3.70 to 3.92 Å away), and lies 0.8 Å off the site, and 2 Ag atoms have moved 0.7 Å away from the defect's site. At a charge of −1, it has 1 Mg at 1.83 Å and 2 Ag at 2.52 to 2.56 Å, where S had 1 Ge at 2.23 Å, 1 Mg at 2.44 Å and 2 Ag at 2.54 to 2.59 Å (of which 1 Ge is now 2.95 Å away), and lies 1.1 Å off the site.", "These energies put the crystal 3 meV per atom above its competing phases of other formulas, which is within the functional's error, so it is taken as level with them, which narrows the chemical potentials' range or fixes them.", "The following capture's numbers are only for information, and aren't settled, since one of its two states is never stable. At a charge of 0 the defect can capture a hole from the valence-band top, which frees 1.64 eV. The atoms then move, by 9.3 amu^½ Å in mass-weighted distance, and give 0.87 eV to phonons, so the emission peaks at 0.76 eV. Of that relaxation, 0.05 eV is the correction for the cell's size, mostly for the ions' polarisation beyond it. The motion and its forces are only those within the cell. By the forces that set off that motion, the phonons' mean energy is 21 meV, and so the Huang–Rhys factor is 41. That makes the band 0.32 eV wide at half its height in the cold, and 0.51 eV at 300 K. The two states' parabolas cross 0.17 eV up, which is the classical barrier to capture without light. Any error in HSE06's gap passes into these energies. This capture is at the level (+1/0), 1.64 eV above the valence-band top and 0.79 eV below the conduction-band bottom. That isn't among the levels above, since the state at a charge of 0 misses being stable by 0.07 eV where it comes nearest. In that state the electron traps itself. 28% of its orbital is on one Ge, with 35% in all on three S and 7% on one F nearby. The Ge's bond to F, of 1.92 Å, lengthens by 0.35 Å, and its 3 bonds to S, of 2.19 Å, lengthen by 0.11 Å. The Ge moves 0.25 Å relative to those neighbours.", "With the Fermi level at the valence-band top, the formation energy is 2.17 eV at a charge of 0. By these runs that charge is never stable.", "Only the nearest neighbours are listed, so longer bonds may be left out. HSE06 often makes so wide a gap too narrow, by a few tenths of an eV or, in the widest, by over 2 eV, so levels may lie further from one edge or both than is given, and one just inside the true gap may be missed. The edges' error also passes into the formation energies of charged states, and of those with a shallow or localised carrier."]}, "run_times": {"this_property": ["Our DFT code, r²SCAN single point (8 atoms, 4×4×4 k-mesh): 7 s on 4 vCPUs (AMD EPYC).", "Our DFT code, HSE06 single point with band energies (8 atoms, 4×4×4 k-mesh, bands at 1 k-point): 36 s on 16 vCPUs (AMD EPYC).", "Our DFT code, r²SCAN single point with band energies (8 atoms, 5×5×5 k-mesh, bands at 4 k-points): 7 s on 4 vCPUs (AMD EPYC).", "Our DFT code, r²SCAN DFPT Γ-point phonons, permittivity and Born charges with their ground state (8 atoms, 75 k-points, further k-points of its own for the field's response): 33 s on 16 vCPUs (AMD EPYC).", "pydefect, finite-size charge corrections, 13 runs: 2 to 3 s each on 4 vCPUs (Intel Xeon), summing to 28 s.", "Its runs, timed or not, include those on the perfect crystal, and any on an element, but not those behind its hull of competing phases."]}}